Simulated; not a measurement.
{"formula": "Sc2Mn3Co", "space_group": "C2/m", "property": "magnetic ground state among collinear orders", "method": {"name": "r²SCAN", "program": "dft", "known_error": "On metals of V to Ni other than oxides and halides in our tests, it told rightly whether a magnet has a net moment or is an antiferromagnet in 82 of 96, made strong magnets' net moments 14% too large on average, and gave moments to 13 of 22 that have no magnetic order. Its competing phases and elements may have used any of our builds. Put on one zero, their energies agreed within 0.13 meV per atom in nine of ten, but about one magnetic run in fifty ended in another state."}, "notes": ["The moments are spins alone, and a site's is that within a sphere whose radius is about 0.4 of its atom's shortest bond.", "A label such as Mn2 counts that element's sites, in the structure's order.", "Moments that are too large can reverse the polarisation's sign, as they do in iron.", "r²SCAN puts the magnetic metals Cr, Fe and Co too low in energy beside many of their compounds, so one that has been made can seem unstable, most of all where that element is among its competing phases.", "In our tests r²SCAN made most magnetic metals' net moments too large, a few by over half. A weak moment can be several times too large, and even a large one may not be real.", "r²SCAN's large moments on Mn made several metals' volumes over 5% too large in our tests."], "caution": "Some of these results are doubtful; see the notes after them.", "values": {"magnetic_order": "ferrimagnetic", "kind_of_order_is_decided_in_this_method": true, "net_moment_μB_per_formula_unit": 2.36, "magnetisation_T": 0.3, "site_moments_μB": {"Sc": -0.29, "Mn2": 3.08, "Mn1": -3.31, "Co": 0.56}, "spin_polarisation_at_fermi_level_percent": -4, "list_of_orders": [{"order": "the ground state's order (spins opposed in 2/3 of the Mn–Mn pairs at 2.54 Å, 1/3 of the Co–Mn pairs at 2.55 Å, 2/3 of the Mn–Mn pairs at 4.40 Å and 2/3 at 4.41 Å)", "energy_meV_per_magnetic_atom": -128}, {"order": "spins opposed in 2/3 of the Mn–Mn pairs at 2.54 Å, 1/3 of the Co–Mn pairs at 2.55 Å, 1/3 of the Mn–Mn pairs at 4.40 Å and 1/3 at 4.41 Å (0.9 μB on Co)", "energy_meV_per_magnetic_atom": -89}, {"order": "spins opposed in 2/3 of the Mn–Mn pairs at 2.54 Å, half of the Co–Mn pairs at 2.55 Å, 2/3 of the Mn–Mn pairs at 4.40 Å and 1/3 at 4.41 Å (0.9 μB on Co)", "energy_meV_per_magnetic_atom": -72}, {"order": "parallel spins on Mn and Co with Sc opposed (1.3 μB on Co)", "energy_meV_per_magnetic_atom": 0}]}, "structure": {"cell": {"a": 8.534, "b": 5.225, "c": 5.095, "beta": 125.23}, "sites": [["Sc", "4i", 0.3732, 0, 0.6214], ["Mn", "2a", 0, 0, 0], ["Mn", "4e", 0.25, 0.25, 0], ["Co", "2c", 0, 0, 0.5]], "relaxed_in": "r²SCAN", "starting_structure": "a calculated one from the Alexandria database"}, "ground_state": {"method": "r²SCAN", "program": "dft", "energy_above_hull_meV_per_atom": 26}, "notes_on_the_results": {"notes": ["By their coarse meshes of k-points, the list's energies can be several meV off.", "The polarisation is averaged over about 0.1 eV, and is negative since it favours the minority spin.", "The crystal's relaxation began in space group R-3m with 6 atoms in the primitive cell, and didn't keep that symmetry.", "Spins are opposed in all of the Mn1–Mn2 pairs at 2.50 Å and in none of the Co–Mn2 pairs at 2.54 Å.", "This is the lowest state found from 17 collinear starts. The list's distances and energies, per Mn or Co atom, are from rougher runs with fewer k-points, on one structure from earlier in the search, far from the final one. With the two compared states relaxed and with the full k-points, this state lies 106 meV per Mn or Co atom below the state whose large Mn and Co spins are parallel. The list leaves out further states, from +38 up.", "By our own fit to the orders' energies, the Mn–Mn pairs at 2.54 Å favour opposed spins, yet this order has 1/3 of them parallel. So a non-collinear order, which this search leaves out, is likely to be lower."]}}